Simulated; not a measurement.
{"reaction": "[GaMe2(NEt2)]2 → 2 GaMe2(NEt2)", "what": "Splitting the dimer of (diethylamido)dimethylgallium, in the gas", "ligands": {"Me": "methyl", "NEt2": "diethylamido"}, "about": "Each species is calculated as one uncharged molecule in vacuum, in its lowest form found, whatever its form in a real solid, liquid or vapour. Molecules are chosen to fill series, and some have never been made.", "series": ["Splitting the dimer of MMe2(NEt2), in the gas", "Splitting the dimer of Ga(NEt2)Z2, in the gas", "Splitting the dimer of GaMe2Z, in the gas"], "method": {"program": "The DFT code, in Gaussian basis sets, with all electrons and scalar relativity (X2C).", "structures": "Shapes, conformers and spins were searched with the learned potential OrbMol-v2. The lowest few of each spin were then relaxed in PBE0-D3(BJ), which also gave the harmonic vibrations. That used x2c-TZVPPall on C and H, and the energies' basis on other atoms.", "energies": "Single points on those structures, each with a search for lower electronic states, in x2c-TZVPPall (quadruple zeta from K on) with added diffuse functions, and with no counterpoise correction. Open shells are unrestricted, and so is a singlet where that lowers it. Each species has the spin that is lowest in ωB97M-V, which is the main method. ωB97M(2) is a double hybrid.", "thermal_terms": "An ideal gas at 1 bar, of rigid rotors with PBE0-D3(BJ)'s unscaled harmonic vibrations. The entropy of modes under about 100 cm⁻¹ is damped by Grimme's formula. Only one conformer counts, so entropies and free energies of floppy molecules are rough. All the methods share these terms, and the spin–orbit shift.", "charges_and_bond_orders": "Intrinsic charges and spin populations come from the DFT code's own form of intrinsic atomic orbitals, and bond orders are Wiberg–Mayer indices in similar orbitals.", "spin_orbit_coupling": "Only degenerate radicals' first-order lowering is counted, from their PBE0 orbitals, or for a free atom from the DFT code's built-in PBE atom."}, "check_against_measurements": "This reaction counts as unchecked, as the check had too few cases like it. On 20 measured enthalpies of splitting dimers (halides of Li, Na, K, Al, Ga, In, Sn and Fe, and Al2Me6), ωB97M-V is off by a mean of 5 kJ/mol (3.1%), and passes the marks that were set beforehand.", "check_of_the_search": "Of 139 random reactions that were searched again, with 2.5 times the effort and other random starts, 0 of 263 species and 2 of 32 saddles came out over 4 kJ/mol lower. The largest fall in a barrier was 41 kJ/mol (13%). The reaction enthalpies moved by a mean of 0.1 kJ/mol (0.04%). That leaves out 1 whose repeat hadn't ended.", "products_less_reactants": {"enthalpy_at_298_K_kJ_per_mol": {"ωB97M-V": 192.4, "PBE0-D3(BJ)": 181.8, "r²SCAN-D4": 183.6, "ωB97M(2)": 192.1}, "agreement": "The 4 values agree on its sign. They span 11 kJ/mol, or 6% of ωB97M-V's.", "its_parts_kJ_per_mol": {"ωB97M-V electronic energy": 201.3, "spin–orbit shift": 0.0, "PBE0-D3(BJ) zero-point energy": -14.0, "heating to 298 K": 5.1}, "PBE0-D3(BJ)_entropy_at_298_K_J_per_mol_K": 252, "ωB97M-V_Gibbs_energy_at_1_bar_kJ_per_mol": {"298 K": 117, "500 K": 72, "700 K": 31}, "D3(BJ)_dispersion's_part_of_PBE0's_value_kJ_per_mol": 53.1}, "ceilings_on_the_rate": {"method": "A rough ceiling, as no path was searched: the equilibrium constant, times the rate at which the two products would rejoin if every collision of hard spheres 5 Å across did so, and at most kT/h. A barrier to rejoining, a change of spin or the need to line up makes the real rate lower, perhaps by powers of ten. It's the forward rate alone, in the high-pressure limit, so a small molecule at a reactor's pressure can be far slower, and a surface far faster. The rates aren't checked against measurements, and an error of 10 kJ/mol changes one 8-fold at 300 °C. The methods share their entropies, whose error can be tenfold too, and isn't in the spread.", "200 °C": {"log10_of_the_rate_per_s": {"ωB97M-V": 0.7, "PBE0-D3(BJ)": 1.9, "r²SCAN-D4": 1.7, "ωB97M(2)": 0.7}, "spread_across_methods_in_powers_of_ten": 1.2, "in_ωB97M-V": {"set_by": "the products' parting", "ΔH_kJ_per_mol": 190, "log10_of_the_prefactor_of_exp(−ΔH/RT)_per_s": 21.7}}, "300 °C": {"log10_of_the_rate_per_s": {"ωB97M-V": 4.1, "PBE0-D3(BJ)": 5.1, "r²SCAN-D4": 4.9, "ωB97M(2)": 4.1}, "spread_across_methods_in_powers_of_ten": 1.0, "in_ωB97M-V": {"set_by": "the products' parting", "ΔH_kJ_per_mol": 189, "log10_of_the_prefactor_of_exp(−ΔH/RT)_per_s": 21.3}}, "400 °C": {"log10_of_the_rate_per_s": {"ωB97M-V": 6.4, "PBE0-D3(BJ)": 7.3, "r²SCAN-D4": 7.1, "ωB97M(2)": 6.5}, "spread_across_methods_in_powers_of_ten": 0.8, "in_ωB97M-V": {"set_by": "the products' parting", "ΔH_kJ_per_mol": 187, "log10_of_the_prefactor_of_exp(−ΔH/RT)_per_s": 21.0}}}, "species": [{"species": "[GaMe2(NEt2)]2", "name": "(diethylamido)dimethylgallium dimer", "formula": "C12H32Ga2N2", "spin": "singlet", "starts_relaxed": {"by the learned potential": 84, "by DFT, until clearly higher": 3}, "in_PBE0-D3(BJ)": {"bonds_to_the_centre": [{"ligand": "Me", "count": 4, "distances_Å": {"Ga–C": 1.972}, "bond_order": 0.86, "relaxed_force_constant_N_per_m": 222, "ligand's_intrinsic_charge_e": -0.32}, {"ligand": "NEt2", "count": 2, "binds": "bridging", "distances_Å": {"Ga–N": [2.03, 2.04]}, "sum_of_those_bonds'_orders": 1.1, "ligand's_intrinsic_charge_e": -0.19}], "angles_degrees": {"C–Ga–C": [121], "C–Ga–N": [109, 110, 111, 114], "N–Ga–N": [88]}, "distance_between_the_centres_Å": 2.891, "bond_order_between_the_centres": 0.05, "centre's_charge_e": {"intrinsic": 0.82, "Bader": 1.46}, "dipole_moment_D": 0.7, "highest_filled_level_eV": -6.6, "orbital_gap_eV": 6.28, "zero_point_energy_kJ_per_mol": 1118.5, "entropy_at_298_K_J_per_mol_K": 688, "strongest_harmonic_infrared_bands_[cm⁻¹,km/mol]": [[598, 113], [740, 159], [1198, 110], [3124, 188], [3133, 161]], "atoms_Å": "Ga 0.000 0.000 0.000; C -0.956 1.574 -0.706; H -1.952 1.635 -0.262; H -1.080 1.549 -1.791; H -0.430 2.497 -0.452; C 0.534 -0.100 1.895; H 1.348 0.605 2.083; H -0.295 0.184 2.546; H 0.878 -1.090 2.199; C 3.866 -1.536 -1.264; C 2.681 -1.085 -0.430; N 1.588 -0.467 -1.194; C 2.037 0.666 -2.010; C 2.699 1.782 -1.222; H 4.572 -2.083 -0.636; H 4.403 -0.694 -1.702; H 3.552 -2.198 -2.072; H 2.267 -1.949 0.095; H 3.028 -0.402 0.353; H 1.163 1.063 -2.527; H 2.721 0.321 -2.795; H 3.640 1.467 -0.769; H 2.916 2.625 -1.880; H 2.045 2.141 -0.424; Ga 0.455 -1.815 -2.203; C 1.217 -3.633 -2.253; H 1.923 -3.734 -3.080; H 1.733 -3.913 -1.333; H 0.419 -4.360 -2.419; C -0.235 -0.956 -3.839; H -0.946 -1.607 -4.351; H 0.586 -0.763 -4.534; H -0.733 -0.004 -3.647; C -2.886 -2.647 -1.898; C -2.276 -1.454 -1.183; N -0.911 -1.676 -0.694; C -0.817 -2.813 0.232; C -1.748 -2.739 1.429; H -3.857 -2.375 -2.315; H -2.250 -2.979 -2.721; H -3.041 -3.495 -1.229; H -2.931 -1.153 -0.357; H -2.244 -0.605 -1.866; H -0.991 -3.752 -0.304; H 0.215 -2.863 0.587; H -1.620 -1.801 1.972; H -1.530 -3.558 2.117; H -2.796 -2.825 1.139"}}, {"species": "GaMe2(NEt2)", "name": "(diethylamido)dimethylgallium", "formula": "C6H16GaN", "spin": "singlet", "starts_relaxed": {"by the learned potential": 32, "by DFT, until clearly higher": 3}, "in_PBE0-D3(BJ)": {"bonds_to_the_centre": [{"ligand": "Me", "count": 2, "distances_Å": {"Ga–C": 1.956}, "bond_order": 0.89, "relaxed_force_constant_N_per_m": 234, "ligand's_intrinsic_charge_e": -0.3}, {"ligand": "NEt2", "count": 1, "distances_Å": {"Ga–N": 1.825}, "bond_order": 1.01, "relaxed_force_constant_N_per_m": 347, "ligand's_intrinsic_charge_e": -0.29}], "angles_degrees": {"C–Ga–C": [128], "C–Ga–N": [116]}, "centre's_charge_e": {"intrinsic": 0.88, "Bader": 1.39}, "dipole_moment_D": 0.01, "highest_filled_level_eV": -5.97, "orbital_gap_eV": 5.64, "zero_point_energy_kJ_per_mol": 552.2, "entropy_at_298_K_J_per_mol_K": 470, "strongest_harmonic_infrared_bands_[cm⁻¹,km/mol]": [[598, 78], [1228, 126], [3001, 103], [3043, 76], [3120, 145]], "atoms_Å": "Ga 0.000 0.000 0.000; C -1.024 -1.138 1.218; H -1.736 -1.755 0.666; H -1.576 -0.547 1.950; H -0.357 -1.813 1.759; C 0.219 1.943 0.072; H -0.211 2.360 0.983; H 1.275 2.218 0.032; H -0.274 2.414 -0.782; C 3.170 -0.280 -2.067; C 1.675 -0.153 -2.328; N 0.853 -0.855 -1.367; C 0.755 -2.284 -1.571; C -0.215 -2.683 -2.675; H 3.423 0.147 -1.094; H 3.489 -1.324 -2.067; H 3.747 0.244 -2.833; H 1.404 0.906 -2.317; H 1.456 -0.505 -3.345; H 0.437 -2.754 -0.636; H 1.745 -2.706 -1.792; H 0.062 -2.236 -3.632; H -0.233 -3.768 -2.808; H -1.226 -2.349 -2.431"}}], "notes_on_the_results": {"remarks": ["The dimer is bridged by 2 NEt2."]}, "run_times": ["search over shapes, conformers and spins, with the learned potential OrbMol-v2, 2 runs (24 to 48 atoms): 113 to 1,354 s each on 4 vCPUs (AMD EPYC, Intel Xeon).", "PBE0-D3(BJ) relaxations and vibrations, in the DFT code (48 atoms): 884 s on 32 vCPUs (AMD EPYC).", "single points in four functionals, with PBE0's charges and bond orders, in the DFT code (48 atoms): 311 s on 32 vCPUs (AMD EPYC).", "PBE0-D3(BJ) relaxations and vibrations, in the DFT code (24 atoms): 405 s on 8 vCPUs (AMD EPYC).", "single points in four functionals, with PBE0's charges and bond orders, in the DFT code (24 atoms): 157 s on 8 vCPUs (AMD EPYC)."]}